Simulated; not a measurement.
{"subject": "A step of wet etching: the Si–O bond of Si(OH)–O at a corner of the cage Si₄O₆, whose other corners bear H, attacked in water by OH⁻, with 3 further water molecules", "context": "The cluster is a free molecule that stands for one site of SiO₂, with no lattice to hold it. The etchant is met in TMAH, KOH and ammonia baths. Clusters and etchants are crossed systematically, so this needn't be a workable etch, and one step's rate isn't a film's etch rate.", "cluster_smiles": "O[Si:1]12O[SiH]3O[SiH](O[SiH](O3)[O:2]1)O2", "etchant_smiles": "[OH-:3]", "numbered_atoms": "1 is the centre, 2 leaves it, and 3 or an atom like it attacks. Protons on N, O, S and halogens are free to move, so the names are of the starting forms.", "total_charge": -1, "method": {"search": "A learned potential (OrbMol-v2), with a correction for the solvent that we fitted to DFT, searched at random for the complexes, intermediates and saddles, with protons passing directly or by way of the other molecules. It kept only paths on which the named etchant breaks the named bond, though a water may bind the centre too, and which leave the cluster's other bonds whole. So an attack by another of the molecules, on another bond or on a capping group may be faster. Most of that search ran on a quicker network that we taught to copy the potential, which then refined the lowest. All structures are closed shells, so no path by way of radicals, or of the solid's own electrons and holes, was searched.", "structures_and_vibrations": "B3LYP-D4 in PySCF, in a C-PCM continuum of water with SMD's radii (but at least 2 Å for metals), then converged the lowest candidates, followed each saddle downhill to both its ends by relaxations in short steps, and gave the vibrations, by differences of its forces. Its basis is def2-SVP on H to F, and def2-TZVP on heavier atoms without the main groups' f functions, with diffuse functions on N, chalcogens and halogens. Every structure, vibration and energy here is from DFT or beyond. ", "energies": "Final energies are single points by PySCF, in the def2-TZVPD basis with density fitting, in SMD's continuum of water at 25 °C, with SMD18's radii for Br and I and at least 2 Å for each metal. Elements past Kr have def2's scalar-relativistic core potentials, and there is no other relativity, no spin–orbit coupling and no counterpoise correction. The second continuum is C-PCM, with 1.2 times the van der Waals radii (1.32 Å for H, and at least 2.4 Å for metals) and no surface tensions. The values in a vacuum are on the same structures. There most ions with two or more negative charges don't bind their last electrons, which only the basis holds in. CCSD(T) is a composite estimate of its basis limit in a vacuum, with ωB97M-V's solvation energy added: Hartree–Fock in quadruple zeta, MP2's correlation extrapolated from triple and quadruple zeta (both by PySCF), and Psi4's DLPNO-CCSD(T) less its local MP2 in triple zeta, with its normal cut-offs, but for a tight one on pairs and looser ones on triples. The bases are jun-cc-pV(n+d)Z for H, B to F and Al to Cl, cc-pwCVnZ for the d block, and aug-cc-pwCVnZ less its highest diffuse shell for the heavier p block, with core potentials from Cu on. The d block's outer cores and the heavier p block's d shells are correlated, and other cores are frozen. On 14 small reactions of ours, the local approximation was 0.014 eV (0.6% of their mean size) from canonical CCSD(T) on average, and at most 0.04 eV (3%), and bound every complex a little too weakly.", "charges_and_bond_orders": "Charges, Wiberg's bond orders (both in intrinsic atomic orbitals) and frontier levels are ωB97M-V's in SMD. Atoms are numbered by their lines in that point's own structure, and angles are in degrees.", "free_energies": "A free energy adds to each method's energy the zero-point and thermal terms of a rigid rotor and harmonic oscillator, with Grimme's free-rotor entropy for soft modes, at 1 mol/L. Each state is the lowest arrangement that was found for it, with no symmetry number or entropy of conformers, so values are for one bond. Changes of conformer and of hydrogen bonds, the moves of protons away from an intermediate's centre or within the reactants' and products' complexes, and a metal's uptake of water are all taken to be fast.", "barriers_and_rates": "The barrier is the largest rise in free energy along the path, from the separate reactants, their complex, or any intermediate that is reached before that rise's top. B3LYP-D4, with estimated thermal terms, judges which minima off the path are so reached. But where such a minimum seemed deep enough to raise the barrier, and its way in lay within about 30 kJ/mol of that top, ωB97M-V at 25 °C settles it for all methods. Every method's barrier is along the path that is lowest by ωB97M-V, which needn't be its own lowest. Rates are Eyring's, with no tunnelling or recrossing. The continuum is that of pure water at 25 °C at every temperature, which is a rough stand-in for a hot or concentrated bath, and its own entropy is counted in the energy. Bringing molecules together costs a gas's entropy here, so a barrier from the separate reactants probably grows too fast with temperature, by roughly 15 kJ/mol in 100 K, and these rates give no reliable activation energy."}, "known_errors": "These calculations missed their check against measurements, in every method. On 31 measured rates of molecules in water, ωB97M-V's barriers are 13 kJ/mol (17%) off on average, which is over a hundredfold in rate. It orders 49 of 53 clearly different pairs of molecules' rates rightly, but its differences are about as far off as the measured ones are large. Against 19 etch rates of Si, Ge and their compounds, each taken as one site's barrier, it's 27 kJ/mol (30%) off, and orders only 16 of 21 clear pairs rightly, so it doesn't predict selectivities. Its 22 activation energies are 30 kJ/mol (51%) too low on average. No molecule tested an oxidation, fluoride's attack on Si, or any bond of Si or Ge but Si–O, and nothing tested HfO₂, ZrO₂, a low-k film or any III–V compound but AlN. For Si–O bonds, ωB97M-V's barriers are 13 kJ/mol (19%) too high on average for four methylsiloxanes with H₃O⁺ and OH⁻, but 30 (30%) too low against six etch rates of silica. Water's own path also runs in such a bath, so a barrier above water's doesn't mean that this etchant slows the step. In our own tests, three new searches in place of the one, with an earlier and less thorough way of following them up, moved 102 barriers by 4 kJ/mol (6%) on average, 13 of them by over 10, and by at most 26. Converging and vibrating the structures again in a triple-zeta basis on every atom moved 21 smaller cases' barriers by 1.2 kJ/mol (1.4%) on average, and by at most 4. The forces leave out the grid's response. Adding it, on a finer grid, moved 34 structures' free energies by 0.3 kJ/mol on average (0.4% of a typical barrier), and by at most 3.", "separate_reactants": {"about": "The zero of every level is the cluster alone at 1 mol/L, and the etchant together with its waters at 1 mol/L, each in the continuum.", "cluster": {"centre": "Si2", "centre's_charge": 1.95, "centre's_neighbours": [{"atoms": "Si2–O10", "group": "O(Si), which leaves", "length_ang": 1.654, "bond_order": 0.69, "charge": -1.02, "hydrogen_bonds_accepted": 0}, {"atoms": "Si2–O1", "group": "OH", "length_ang": 1.6, "bond_order": 0.84, "charge": -0.88, "hydrogen_bonds_accepted": 0, "angle_from_the_leaving_atom": 115}, {"atoms": "Si2–O3", "group": "O(Si)", "length_ang": 1.649, "bond_order": 0.7, "charge": -1.01, "hydrogen_bonds_accepted": 0, "angle_from_the_leaving_atom": 105}, {"atoms": "Si2–O11", "group": "O(Si)", "length_ang": 1.654, "bond_order": 0.69, "charge": -1.02, "hydrogen_bonds_accepted": 0, "angle_from_the_leaving_atom": 105}], "highest_filled_eV": -12.014, "lowest_empty_eV": 0.717}, "etchant_with_its_waters": {"molecules": "OH⁻ + 3 H₂O", "highest_filled_eV": -9.85}}, "mechanism": "associative: the centre takes a new group, and the bond breaks afterwards", "lowest_path_found": [{"point": "the reactants' complex", "molecules": "Si₄H₃O₇⁻ + 4 H₂O", "free_energy_at_25_C_kJ_per_mol": {"ωB97M-V": -35.9, "PBE0-D3(BJ)": -34.9, "r²SCAN-D4": -37.2, "LC-ωPBE-D3(BJ)": -30.1, "ωB97M-V in C-PCM": -37.7}, "energy_without_thermal_terms_by_ωB97M-V_kJ_per_mol": -109.1, "centre": "Si2", "centre's_charge": 1.86, "centre's_neighbours": [{"atoms": "Si2–O10", "group": "O(Si), which leaves", "length_ang": 1.677, "bond_order": 0.65, "charge": -1.02, "hydrogen_bonds_accepted": 0}, {"atoms": "Si2–O1", "group": "O", "length_ang": 1.555, "bond_order": 1.08, "charge": -1.06, "hydrogen_bonds_accepted": 2, "angle_from_the_leaving_atom": 116}, {"atoms": "Si2–O3", "group": "O(Si)", "length_ang": 1.679, "bond_order": 0.64, "charge": -1.02, "hydrogen_bonds_accepted": 0, "angle_from_the_leaving_atom": 103}, {"atoms": "Si2–O11", "group": "O(Si)", "length_ang": 1.69, "bond_order": 0.62, "charge": -1.01, "hydrogen_bonds_accepted": 1, "angle_from_the_leaving_atom": 102}]}, {"point": "saddle 1", "what": "Between the two ends of its descents, Si2–O12 forms, H20 moves from O12 to O13 and H21 moves from O13 to O1.", "unstable_mode_per_cm": "156i", "that_mode_mostly_changes": ["Si2–O12"], "free_energy_at_25_C_kJ_per_mol": {"ωB97M-V": 29.0, "PBE0-D3(BJ)": 29.6, "r²SCAN-D4": 23.0, "LC-ωPBE-D3(BJ)": 33.2, "ωB97M-V in C-PCM": 24.7}, "energy_without_thermal_terms_by_ωB97M-V_kJ_per_mol": -42.4, "centre": "Si2", "centre's_charge": 1.87, "centre's_neighbours": [{"atoms": "Si2–O10", "group": "O(Si), which leaves", "length_ang": 1.725, "bond_order": 0.6, "charge": -1.02, "hydrogen_bonds_accepted": 0}, {"atoms": "Si2–O1", "group": "OH", "length_ang": 1.607, "bond_order": 0.88, "charge": -0.93, "hydrogen_bonds_accepted": 0, "angle_from_the_leaving_atom": 97}, {"atoms": "Si2–O3", "group": "O(Si)", "length_ang": 1.688, "bond_order": 0.63, "charge": -1.01, "hydrogen_bonds_accepted": 1, "angle_from_the_leaving_atom": 97}, {"atoms": "Si2–O11", "group": "O(Si)", "length_ang": 1.678, "bond_order": 0.65, "charge": -1.02, "hydrogen_bonds_accepted": 0, "angle_from_the_leaving_atom": 97}, {"atoms": "Si2–O12", "group": "OH₂", "length_ang": 2.224, "bond_order": 0.25, "charge": -0.76, "hydrogen_bonds_accepted": 0, "angle_from_the_leaving_atom": 178}], "other_changing_bonds": [{"atoms": "O1–H21", "length_ang": 1.04, "bond_order": 0.62}, {"atoms": "O12–H20", "length_ang": 1.026, "bond_order": 0.65}, {"atoms": "O13–H20", "length_ang": 1.539, "bond_order": 0.2}, {"atoms": "O13–H21", "length_ang": 1.487, "bond_order": 0.23}]}, {"point": "intermediate 1", "what": "an adduct", "molecules": "Si₄H₅O₈⁻ + 3 H₂O", "free_energy_at_25_C_kJ_per_mol": {"ωB97M-V": -27.3, "PBE0-D3(BJ)": -19.6, "r²SCAN-D4": -25.5, "LC-ωPBE-D3(BJ)": -21.7, "ωB97M-V in C-PCM": -28.2}, "energy_without_thermal_terms_by_ωB97M-V_kJ_per_mol": -109.5, "centre": "Si2", "centre's_charge": 1.84, "centre's_neighbours": [{"atoms": "Si2–O10", "group": "O(Si), which leaves", "length_ang": 1.729, "bond_order": 0.59, "charge": -1.01, "hydrogen_bonds_accepted": 1}, {"atoms": "Si2–O1", "group": "OH", "length_ang": 1.67, "bond_order": 0.74, "charge": -0.9, "hydrogen_bonds_accepted": 0, "angle_from_the_leaving_atom": 131}, {"atoms": "Si2–O3", "group": "O(Si)", "length_ang": 1.865, "bond_order": 0.47, "charge": -1.02, "hydrogen_bonds_accepted": 1, "angle_from_the_leaving_atom": 89}, {"atoms": "Si2–O11", "group": "O(Si)", "length_ang": 1.697, "bond_order": 0.63, "charge": -1.02, "hydrogen_bonds_accepted": 0, "angle_from_the_leaving_atom": 106}, {"atoms": "Si2–O12", "group": "OH", "length_ang": 1.735, "bond_order": 0.59, "charge": -0.9, "hydrogen_bonds_accepted": 1, "angle_from_the_leaving_atom": 92}]}, {"point": "saddle 2", "what": "Between the two ends of its descents, Si2–O10 breaks.", "unstable_mode_per_cm": "186i", "that_mode_mostly_changes": ["Si2–O10"], "free_energy_at_25_C_kJ_per_mol": {"ωB97M-V": -19.9, "PBE0-D3(BJ)": -12.2, "r²SCAN-D4": -18.9, "LC-ωPBE-D3(BJ)": -12.3, "ωB97M-V in C-PCM": -21.1}, "energy_without_thermal_terms_by_ωB97M-V_kJ_per_mol": -100.1, "centre": "Si2", "centre's_charge": 1.86, "centre's_neighbours": [{"atoms": "Si2–O10", "group": "O(Si), which leaves", "length_ang": 2.168, "bond_order": 0.29, "charge": -1.05, "hydrogen_bonds_accepted": 1}, {"atoms": "Si2–O1", "group": "OH", "length_ang": 1.697, "bond_order": 0.64, "charge": -0.9, "hydrogen_bonds_accepted": 1, "angle_from_the_leaving_atom": 170}, {"atoms": "Si2–O3", "group": "O(Si)", "length_ang": 1.671, "bond_order": 0.67, "charge": -1.01, "hydrogen_bonds_accepted": 0, "angle_from_the_leaving_atom": 88}, {"atoms": "Si2–O11", "group": "O(Si)", "length_ang": 1.69, "bond_order": 0.63, "charge": -1.01, "hydrogen_bonds_accepted": 1, "angle_from_the_leaving_atom": 85}, {"atoms": "Si2–O14", "group": "OH", "length_ang": 1.647, "bond_order": 0.77, "charge": -0.89, "hydrogen_bonds_accepted": 0, "angle_from_the_leaving_atom": 80}]}, {"point": "the products' complex", "molecules": "Si₄H₅O₈⁻ + 3 H₂O", "free_energy_at_25_C_kJ_per_mol": {"ωB97M-V": -92.5, "PBE0-D3(BJ)": -98.1, "r²SCAN-D4": -103.7, "LC-ωPBE-D3(BJ)": -88.3, "ωB97M-V in C-PCM": -98.4}, "energy_without_thermal_terms_by_ωB97M-V_kJ_per_mol": -161.9, "centre": "Si2", "centre's_charge": 1.88, "centre's_neighbours": [{"atoms": "Si2–O10", "group": "OH(Si), which leaves", "length_ang": 4.602, "bond_order": 0, "charge": -0.94, "hydrogen_bonds_accepted": 0}, {"atoms": "Si2–O1", "group": "OH", "length_ang": 1.638, "bond_order": 0.76, "charge": -0.94, "hydrogen_bonds_accepted": 0}, {"atoms": "Si2–O3", "group": "O(Si)", "length_ang": 1.681, "bond_order": 0.63, "charge": -1.03, "hydrogen_bonds_accepted": 0}, {"atoms": "Si2–O11", "group": "O(Si)", "length_ang": 1.673, "bond_order": 0.65, "charge": -1.02, "hydrogen_bonds_accepted": 0}, {"atoms": "Si2–O14", "group": "O", "length_ang": 1.577, "bond_order": 0.98, "charge": -1.07, "hydrogen_bonds_accepted": 2}]}], "barrier": {"at_25_C_kJ_per_mol": {"ωB97M-V": 64.9, "PBE0-D3(BJ)": 64.5, "r²SCAN-D4": 60.2, "LC-ωPBE-D3(BJ)": 63.3, "ωB97M-V in C-PCM": 62.4}, "range_over_the_methods_kJ_per_mol": 4.7, "that_range_as_percent_of_ωB97M-V's_barrier": 7, "by_ωB97M-V_it_runs": "from the reactants' complex to saddle 1", "its_parts_by_ωB97M-V_kJ_per_mol": {"energy_in_a_vacuum": 56.4, "the_continuum": 10.3, "zero_point_energy": -6.3, "thermal_enthalpy": -3.9, "minus_T_times_entropy": 8.3}, "the_same_rise_by_the_structures'_B3LYP-D4_kJ_per_mol": 69.4}, "rates": [{"celsius": 25, "barrier_by_ωB97M-V_kJ_per_mol": 64.9, "log10_of_the_rate_per_second_with_1_mol_per_L_of_etchant": {"ωB97M-V": 1.4, "PBE0-D3(BJ)": 1.5, "r²SCAN-D4": 2.3, "LC-ωPBE-D3(BJ)": 1.7, "ωB97M-V in C-PCM": 1.9}, "log10_of_the_dilute_rate_constant_from_the_separate_reactants_by_ωB97M-V_L_per_mol_s": 7.7}, {"celsius": 80, "barrier_by_ωB97M-V_kJ_per_mol": 66.2, "log10_of_the_rate_per_second_with_1_mol_per_L_of_etchant": {"ωB97M-V": 3.1, "PBE0-D3(BJ)": 3.1, "r²SCAN-D4": 3.8, "LC-ωPBE-D3(BJ)": 3.3, "ωB97M-V in C-PCM": 3.5}}], "another_path": {"mechanism": "associative: the centre takes a new group, and the bond breaks afterwards", "points": ["the reactants' complex", {"point": "saddle 3", "what": "Between the two ends of its descents, Si2–O12 forms and H21 moves from O13 to O1.", "unstable_mode_per_cm": "132i", "that_mode_mostly_changes": ["Si2–O12", "O13–H21"], "free_energy_at_25_C_kJ_per_mol": {"ωB97M-V": 29.1, "PBE0-D3(BJ)": 31.5, "r²SCAN-D4": 20.9, "LC-ωPBE-D3(BJ)": 35.6, "ωB97M-V in C-PCM": 23.4}, "energy_without_thermal_terms_by_ωB97M-V_kJ_per_mol": -44.3, "note": "By ωB97M-V, with the thermal terms, it lies under a neighbouring minimum, and so is no barrier from that side.", "centre": "Si2", "centre's_charge": 1.86, "centre's_neighbours": [{"atoms": "Si2–O10", "group": "O(Si), which leaves", "length_ang": 1.738, "bond_order": 0.58, "charge": -1.03, "hydrogen_bonds_accepted": 0}, {"atoms": "Si2–O1", "group": "OH", "length_ang": 1.597, "bond_order": 0.9, "charge": -0.95, "hydrogen_bonds_accepted": 0, "angle_from_the_leaving_atom": 98}, {"atoms": "Si2–O3", "group": "O(Si)", "length_ang": 1.684, "bond_order": 0.64, "charge": -1.02, "hydrogen_bonds_accepted": 0, "angle_from_the_leaving_atom": 96}, {"atoms": "Si2–O11", "group": "O(Si)", "length_ang": 1.684, "bond_order": 0.64, "charge": -1.02, "hydrogen_bonds_accepted": 0, "angle_from_the_leaving_atom": 96}, {"atoms": "Si2–O12", "group": "OH₂", "length_ang": 2.205, "bond_order": 0.25, "charge": -0.74, "hydrogen_bonds_accepted": 0, "angle_from_the_leaving_atom": 175}], "other_changing_bonds": [{"atoms": "O1–H21", "length_ang": 1.075, "bond_order": 0.57}, {"atoms": "O13–H21", "length_ang": 1.401, "bond_order": 0.28}]}, {"point": "intermediate 2", "what": "an adduct", "molecules": "Si₄H₆O₈ + OH⁻ + 2 H₂O", "free_energy_at_25_C_kJ_per_mol": {"ωB97M-V": 31.9, "PBE0-D3(BJ)": 33.4, "r²SCAN-D4": 22.9, "LC-ωPBE-D3(BJ)": 37.0, "ωB97M-V in C-PCM": 26.9}, "energy_without_thermal_terms_by_ωB97M-V_kJ_per_mol": -46.3, "centre": "Si2", "centre's_charge": 1.85, "centre's_neighbours": [{"atoms": "Si2–O10", "group": "O(Si), which leaves", "length_ang": 1.763, "bond_order": 0.56, "charge": -1.03, "hydrogen_bonds_accepted": 0}, {"atoms": "Si2–O1", "group": "OH", "length_ang": 1.619, "bond_order": 0.85, "charge": -0.94, "hydrogen_bonds_accepted": 0, "angle_from_the_leaving_atom": 93}, {"atoms": "Si2–O3", "group": "O(Si)", "length_ang": 1.693, "bond_order": 0.63, "charge": -1.02, "hydrogen_bonds_accepted": 0, "angle_from_the_leaving_atom": 94}, {"atoms": "Si2–O11", "group": "O(Si)", "length_ang": 1.693, "bond_order": 0.63, "charge": -1.02, "hydrogen_bonds_accepted": 0, "angle_from_the_leaving_atom": 94}, {"atoms": "Si2–O12", "group": "OH₂", "length_ang": 1.996, "bond_order": 0.35, "charge": -0.72, "hydrogen_bonds_accepted": 0, "angle_from_the_leaving_atom": 177}]}, {"point": "saddle 4", "what": "Between the two ends of its descents, H23 moves from O14 to O12 and H25 moves from O12 to O13.", "unstable_mode_per_cm": "573i", "that_mode_mostly_changes": ["O13–H25", "O12–H25"], "free_energy_at_25_C_kJ_per_mol": {"ωB97M-V": 27.4, "PBE0-D3(BJ)": 23.9, "r²SCAN-D4": 13.0, "LC-ωPBE-D3(BJ)": 26.5, "ωB97M-V in C-PCM": 25.6}, "energy_without_thermal_terms_by_ωB97M-V_kJ_per_mol": -40.3, "note": "By ωB97M-V, with the thermal terms, it lies under a neighbouring minimum, and so is no barrier from that side.", "centre": "Si2", "centre's_charge": 1.86, "centre's_neighbours": [{"atoms": "Si2–O10", "group": "O(Si), which leaves", "length_ang": 1.697, "bond_order": 0.63, "charge": -1.02, "hydrogen_bonds_accepted": 0}, {"atoms": "Si2–O1", "group": "OH", "length_ang": 1.658, "bond_order": 0.76, "charge": -0.9, "hydrogen_bonds_accepted": 0, "angle_from_the_leaving_atom": 128}, {"atoms": "Si2–O3", "group": "O(Si)", "length_ang": 1.697, "bond_order": 0.63, "charge": -1.02, "hydrogen_bonds_accepted": 0, "angle_from_the_leaving_atom": 108}, {"atoms": "Si2–O11", "group": "O(Si)", "length_ang": 1.784, "bond_order": 0.55, "charge": -1.03, "hydrogen_bonds_accepted": 0, "angle_from_the_leaving_atom": 93}, {"atoms": "Si2–O14", "group": "OH₂", "length_ang": 1.84, "bond_order": 0.45, "charge": -0.74, "hydrogen_bonds_accepted": 0, "angle_from_the_leaving_atom": 87}], "other_changing_bonds": [{"atoms": "O12–H23", "length_ang": 1.464, "bond_order": 0.23}, {"atoms": "O12–H25", "length_ang": 1.141, "bond_order": 0.5}, {"atoms": "O13–H25", "length_ang": 1.303, "bond_order": 0.36}, {"atoms": "O14–H23", "length_ang": 1.054, "bond_order": 0.6}]}, "intermediate 1", "saddle 2", "the products' complex"], "barrier_at_25_C_kJ_per_mol": {"ωB97M-V": 67.8, "PBE0-D3(BJ)": 68.3, "r²SCAN-D4": 60.1, "LC-ωPBE-D3(BJ)": 67.1, "ωB97M-V in C-PCM": 64.6}}, "net_reaction": {"about": "That bond's reaction with the neutral reagent, between separate molecules in the continuum with no explicit water, each at 1 mol/L but for water, which is pure. Against eight measured equilibria, ωB97M-V's net reactions are 28 kJ/mol (109%) too favourable for the four in which HF replaces a borate's OH, and 6 (47%) off on average for the rest.", "smiles": "O + O[Si]12O[SiH]3O[SiH](O[SiH](O3)O1)O2 >> O[SiH]1O[SiH]2O[SiH](O1)O[Si](O)(O)O2", "free_energy_at_25_C_kJ_per_mol": {"ωB97M-V": -45.3, "PBE0-D3(BJ)": -48.8, "r²SCAN-D4": -52.0, "LC-ωPBE-D3(BJ)": -43.7, "CCSD(T)": -46.7, "ωB97M-V in C-PCM": -47.3}, "energy_without_thermal_terms_by_ωB97M-V_kJ_per_mol": -74.3}, "other_saddles_or_held_points": {"about": "These are the structures' own B3LYP-D4 energies, with no thermal terms, above the reactants' complex. None is on the paths above.", "list": [{"between": ["the reactants' complex", "the products' complex"], "is_a_saddle": true, "energy_kJ_per_mol": 94.4, "changing_bonds_ang": ["Si–O 2.35", "Si–O 1.86", "O–H 1.52", "O–H 1.03"]}]}, "starts_in_the_search": 9661, "series": ["SiOH with three bridges to a siloxane cage, in which what changes is the cage", "SiR with three bridges to the cage Si₄O₆, in which what changes is the group R on the centre", "Si(OH)–O at a corner of the cage Si₄O₆, whose other corners bear H with each etchant"], "structures_ang": {"the separate cluster": ["O -0.024 -1.476 2.688", "Si -0.026 -0.721 1.277", "O 0.973 0.590 1.333", "Si 1.116 1.520 -0.035", "O 1.568 0.453 -1.224", "Si 0.613 -0.879 -1.489", "O -0.903 -0.265 -1.765", "Si -1.562 0.739 -0.619", "O -0.441 1.946 -0.420", "O -1.494 -0.132 0.792", "O 0.506 -1.619 -0.007", "H -0.549 -2.275 2.850", "H 2.018 2.651 0.117", "H 1.099 -1.751 -2.548", "H -2.894 1.219 -0.951"], "the reactants' complex": ["O -0.783 0.792 -1.486", "Si -0.469 -0.523 -0.717", "O -1.502 -0.884 0.557", "Si -1.277 -2.246 1.452", "O 0.287 -2.157 2.007", "Si 1.484 -1.949 0.876", "O 1.299 -3.217 -0.178", "Si -0.187 -3.390 -0.904", "O -1.262 -3.498 0.358", "O -0.493 -1.938 -1.617", "O 1.047 -0.604 0.024", "O -0.338 2.611 1.974", "O 0.968 2.745 -1.925", "O 2.038 2.037 0.530", "O -2.203 2.609 -0.134", "H -1.010 2.648 1.257", "H -2.253 -2.428 2.518", "H 2.818 -1.869 1.456", "H -0.251 -4.526 -1.812", "H 0.506 2.435 1.502", "H 0.322 1.988 -1.822", "H 1.525 2.504 -2.680", "H 1.837 1.085 0.441", "H 1.768 2.396 -0.349", "H -1.706 1.943 -0.688", "H -2.164 3.436 -0.637"], "saddle 1": ["O 1.073 0.384 -1.718", "Si 0.754 -0.524 -0.432", "O -0.763 -0.611 0.304", "Si -1.156 -1.886 1.272", "O 0.114 -2.041 2.331", "Si 1.642 -2.254 1.706", "O 1.506 -3.579 0.717", "Si 0.370 -3.455 -0.497", "O -1.072 -3.232 0.311", "O 0.678 -2.042 -1.247", "O 1.893 -0.966 0.718", "O 0.827 1.407 0.668", "O 0.872 2.874 -1.396", "O -1.595 3.681 -1.341", "O -2.709 1.486 -0.040", "H 0.019 1.533 1.188", "H -2.443 -1.730 1.937", "H 2.660 -2.412 2.736", "H 0.348 -4.627 -1.364", "H 0.845 2.154 -0.036", "H 1.053 1.423 -1.667", "H 1.639 3.443 -1.551", "H -1.650 4.454 -0.759", "H -0.608 3.449 -1.380", "H -2.290 2.254 -0.497", "H -2.006 0.815 0.037"], "intermediate 1": ["O 0.196 -0.209 2.259", "Si 0.348 -0.701 0.670", "O 1.471 0.771 0.449", "Si 2.340 1.109 -0.873", "O 3.221 -0.262 -1.230", "Si 2.336 -1.664 -1.275", "O 1.159 -1.383 -2.418", "Si 0.185 -0.048 -2.222", "O 1.239 1.228 -2.125", "O -0.511 -0.213 -0.749", "O 1.554 -1.779 0.155", "O -0.830 -1.923 1.032", "O -0.350 2.951 1.022", "O -2.622 1.384 0.300", "O -3.078 -0.755 2.057", "H 0.750 0.557 2.461", "H 3.193 2.292 -0.792", "H 3.152 -2.831 -1.594", "H -0.778 0.103 -3.307", "H -1.072 -2.450 0.258", "H 0.322 2.262 0.848", "H -1.200 2.493 0.847", "H -1.993 0.874 -0.248", "H -2.898 0.724 0.978", "H -2.291 -1.247 1.704", "H -3.845 -1.284 1.792"], "saddle 2": ["O 1.035 1.681 1.697", "Si 0.047 0.437 1.099", "O 0.305 -0.746 2.250", "Si 0.814 -2.280 1.966", "O 1.990 -2.139 0.798", "Si 1.555 -1.439 -0.645", "O 0.278 -2.329 -1.189", "Si -1.047 -2.386 -0.155", "O -0.425 -3.089 1.236", "O -1.425 -0.871 0.193", "O 0.993 0.056 -0.248", "O 0.222 1.981 -2.226", "O 0.777 3.852 -0.140", "O -1.282 1.408 1.171", "O -2.157 0.551 -2.017", "H 1.975 1.457 1.741", "H 1.296 -2.951 3.168", "H 2.656 -1.388 -1.600", "H -2.090 -3.242 -0.725", "H -0.687 1.597 -2.220", "H 0.897 3.176 0.560", "H 0.521 3.322 -0.925", "H 0.716 1.340 -1.681", "H -2.080 0.944 0.879", "H -2.960 1.037 -1.776", "H -1.925 0.020 -1.209"], "the products' complex": ["O -0.168 2.657 -0.022", "Si -0.058 1.027 -0.138", "O 0.679 0.465 1.264", "Si 2.128 -0.240 1.514", "O 3.121 0.334 0.313", "Si 2.585 0.076 -1.236", "O 2.445 -1.560 -1.365", "Si 2.109 -2.696 -0.206", "O 2.012 -1.857 1.220", "O 0.740 -3.489 -0.532", "O 1.105 0.758 -1.311", "O -3.735 1.266 0.237", "O -2.546 3.621 0.870", "O -1.413 0.274 -0.425", "O -1.506 -2.244 -1.024", "H -1.016 3.037 0.326", "H 2.654 0.017 2.850", "H 3.495 0.609 -2.245", "H 3.196 -3.674 -0.129", "H -4.065 0.756 0.991", "H -2.547 3.754 1.830", "H -3.080 2.796 0.721", "H -2.850 0.843 -0.007", "H -0.121 -2.993 -0.723", "H -1.460 -1.253 -0.801", "H -1.704 -2.284 -1.972"], "saddle 3": ["O 0.088 0.456 -1.694", "Si -0.047 -0.554 -0.464", "O -1.496 -0.854 0.340", "Si -1.681 -2.203 1.255", "O -0.329 -2.286 2.221", "Si 1.163 -2.308 1.486", "O 1.090 -3.586 0.430", "Si -0.137 -3.507 -0.698", "O -1.532 -3.491 0.218", "O -0.029 -2.033 -1.376", "O 1.227 -0.954 0.562", "O -0.086 1.208 0.860", "O 0.306 2.922 -1.704", "O 2.064 2.802 0.203", "O -1.819 3.060 -0.219", "H -0.795 1.846 0.597", "H -2.923 -2.230 2.018", "H 2.260 -2.421 2.440", "H -0.102 -4.627 -1.632", "H 0.749 1.728 0.758", "H 0.179 1.527 -1.684", "H 0.416 3.256 -2.605", "H 2.827 2.280 -0.088", "H 1.494 2.930 -0.624", "H -1.840 3.897 0.268", "H -1.048 3.144 -0.871"], "intermediate 2": ["O 0.128 0.443 -1.714", "Si -0.032 -0.484 -0.397", "O -1.502 -0.826 0.370", "Si -1.691 -2.185 1.266", "O -0.342 -2.285 2.236", "Si 1.156 -2.317 1.511", "O 1.075 -3.586 0.444", "Si -0.145 -3.465 -0.690", "O -1.546 -3.465 0.219", "O -0.023 -1.980 -1.328", "O 1.248 -0.954 0.608", "O -0.054 1.147 0.753", "O 0.304 2.994 -1.719", "O 1.999 2.773 0.201", "O -1.772 2.957 -0.205", "H -0.783 1.790 0.515", "H -2.934 -2.218 2.029", "H 2.242 -2.458 2.474", "H -0.114 -4.568 -1.646", "H 0.784 1.688 0.666", "H 0.196 1.472 -1.708", "H 0.409 3.391 -2.595", "H 2.792 2.304 -0.099", "H 1.451 2.953 -0.641", "H -1.824 3.764 0.328", "H -1.020 3.115 -0.876"], "saddle 4": ["O 2.824 0.266 0.256", "Si 1.228 0.002 0.619", "O -0.022 1.010 0.068", "Si -1.406 1.215 0.916", "O -0.986 1.955 2.341", "Si 0.206 1.173 3.210", "O -0.468 -0.311 3.577", "Si -0.840 -1.244 2.258", "O -1.894 -0.313 1.365", "O 0.524 -1.353 1.357", "O 1.407 0.874 2.165", "O -1.083 -1.771 -1.672", "O -1.166 -0.035 -3.385", "O 1.178 -0.947 -0.956", "O 1.375 0.415 -3.191", "H 3.272 0.810 0.920", "H -2.442 1.940 0.188", "H 0.581 1.914 4.411", "H -1.408 -2.536 2.622", "H -1.764 -1.581 -1.011", "H -1.428 -0.418 -4.234", "H 0.368 0.292 -3.342", "H 0.227 -1.344 -1.176", "H 1.397 -0.402 -1.776", "H -1.184 -0.978 -2.486", "H 1.504 1.365 -3.046"]}, "run_times": ["search by a learned potential (OrbMol-v2) plus a model of solvation (26 atoms): 744 s on 32 vCPUs (AMD EPYC).", "convergence of saddles, with the descents to their ends, by B3LYP-D4 in C-PCM water, in PySCF, 5 runs (26 atoms): 459 to 1,173 s each on 16 vCPUs (AMD EPYC, Intel Xeon).", "relaxation of the lowest candidates by B3LYP-D4 in C-PCM water, in PySCF, 4 runs (26 atoms): 544 to 895 s each on 16 vCPUs (AMD EPYC, Intel Xeon).", "vibrations by B3LYP-D4 in C-PCM water, in PySCF, 8 runs (26 atoms): 594 to 957 s each on 32 vCPUs (AMD EPYC, Intel Xeon).", "def2-TZVPD single points in PySCF, in four functionals in SMD water, and in ωB97M-V also in C-PCM and a vacuum, 9 runs (26 atoms): 563 to 952 s each on 8 vCPUs (AMD EPYC, Intel Xeon).", "search by a learned potential (OrbMol-v2) plus a model of solvation, 3 runs (11 to 18 atoms): 98 to 298 s each on 16 vCPUs (AMD EPYC).", "relaxation of the lowest candidates by B3LYP-D4 in C-PCM water, in PySCF, 2 runs (15 to 18 atoms): 135 to 273 s each on 8 vCPUs (AMD EPYC).", "vibrations by B3LYP-D4 in C-PCM water, in PySCF, 2 runs (15 to 18 atoms): 245 to 439 s each on 16 vCPUs (AMD EPYC).", "relaxation of the lowest candidates by B3LYP-D4 in C-PCM water, in PySCF, 2 runs (3 to 11 atoms): 17 to 108 s each on 4 vCPUs (AMD EPYC).", "vibrations by B3LYP-D4 in C-PCM water, in PySCF, 2 runs (3 to 11 atoms): 7 to 101 s each on 4 vCPUs (AMD EPYC).", "search by a learned potential (OrbMol-v2) plus a model of solvation (3 atoms): 10 s on 4 vCPUs (AMD EPYC).", "def2-TZVPD single points in PySCF, in four functionals in SMD water, and in ωB97M-V also in C-PCM and a vacuum, 4 runs (3 to 18 atoms): 18 to 625 s each on 4 vCPUs (AMD EPYC, Intel Xeon)."]}